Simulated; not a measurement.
{"formula": "CrNi2Pt", "space_group": "P4/mmm", "property": "electric field gradients and quadrupole couplings", "method": {"name": "r²SCAN", "program": "our DFT code", "known_error": "These runs use our DFT code's usual PAW data, as the ground state did."}, "notes": ["The gradients are for atoms at rest. Vzz is the tensor's principal value of largest size. A coupling is the size of eQVzz/h, for the isotope's tabulated quadrupole moment Q (Stone, IAEA, INDC(NDS)-0833, 2021).", "Spin–orbit coupling is left out, which can move the gradients at and beside Pt. In our tests it moved some heavy elements' by next to nothing, and Bi's in Bi₂Se₃ by over half.", "We haven't compared a gradient at Pt with measurement, so the known error doesn't cover it.", "The gradients are those of the magnetic state, whose order, uneven filling of the orbitals or slight distortion can give a site a gradient or an asymmetry that the structure's symmetry forbids. Where it makes a site's atoms differ, the largest is given. An NQR line leaves out the hyperfine field of that order, which would split it.", "The remaining notes are on the crystal's structure and ground state.", "r²SCAN puts the magnetic metals Cr, Fe and Co too low in energy beside many of their compounds, so one that has been made can seem unstable, most of all where that element is among its competing phases.", "r²SCAN can give a metal moments that are too large, or that the real one lacks, and can choose the wrong order."], "caution": "Some of these results are doubtful; see the notes after them.", "values": {"sites": {"Cr": {"Vzz_1e21_V_per_m2": 1.03, "asymmetry": 0.0, "isotope": "53Cr", "quadrupole_coupling_size_MHz": 3.74, "highest_NQR_line_MHz": 1.87}, "Ni": {"Vzz_1e21_V_per_m2": -2.1, "asymmetry": 0.73, "isotope": "61Ni", "quadrupole_coupling_size_MHz": 8.23, "highest_NQR_line_MHz": 4.47}, "Pt": {"Vzz_1e21_V_per_m2": -5.11, "asymmetry": 0.0, "Vzz_axis": "along c"}}}, "structure": {"cell": {"a": 3.696, "c": 3.626}, "sites": [["Cr", "1a", 0, 0, 0], ["Ni", "2e", 0, 0.5, 0.5], ["Pt", "1c", 0.5, 0.5, 0]], "relaxed_in": "r²SCAN", "starting_structure": "a calculated one from the Open Quantum Materials Database"}, "ground_state": {"method": "r²SCAN", "program": "our DFT code", "energy_above_hull_meV_per_atom": 79, "magnetic_order": "ferrimagnetic"}, "notes_on_the_results": {"notes": ["By Löwdin's projections in our DFT code, Pt's d orbitals hold 8.99 electrons, and dxy + dx²−y² − (dxz + dyz)/2 − dz² is −0.02, with z along the axis of Vzz. These counts move charge from anions to cations, so they compare only between sites with like neighbours, and to about 0.03 electron. A positive imbalance makes Vzz more positive, but uneven p orbitals, which aren't counted, often outweigh it.", "The gradient at Pt is what is left of large parts that cancel.", "The gradient at Ni is less sure than the known error says. In our repeats of gradients over 0.3 × 10²¹ V/m² that passed our other checks, our DFT code's and VASP's sizes differed by over a quarter at 17 of 48 sites of Ni, against 4% of the sites of most other elements.", "At Cr and Ni, a coarser mesh of k-points may change the gradient by up to a quarter, or by 0.04 × 10²¹ V/m² where it is small."]}, "run_times": {"this_property": ["Our DFT code, r²SCAN single point with electric field gradients (4 atoms, 19,800 k-points, spin-polarised): 59 s on 16 vCPUs (Intel Xeon).", "Our DFT code, r²SCAN single point with electric field gradients on a coarser k-mesh as a check (4 atoms, 7,680 k-points, spin-polarised): 96 s on 4 vCPUs (Intel Xeon).", "Our DFT code, r²SCAN single point (4 atoms, 4,056 k-points, spin-polarised): 68 s on 4 vCPUs (AMD EPYC).", "Together these used 27 vCPU-minutes."]}}